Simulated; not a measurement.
{"formula": "Ba3Pt2Ag4", "space_group": "C2/m", "property": "optical response and colour of a metal", "method": {"name": "r²SCAN", "program": "dft", "known_error": "In our tests on 21 metals, its reflectance near 633 nm missed the measured one by 4 percentage points in the median, but by 19 to 28 in copper, TiN and AuAl₂, and in an earlier test by 38 in VN."}, "notes": ["The spectrum is that of independent particles, without local fields or spin–orbit coupling. The free electrons' damping isn't calculated, but taken as 0.1 eV. The transitions between bands are smeared by 0.1 eV, and their lifetimes, which would smooth peaks and dips, are left out.", "A reflectance is a flat surface's at normal incidence, and the colour is that of its mirror reflection in daylight. They and ε are means over polarisations. The film is free-standing and has that mean ε, and the sunlight is AM1.5G. The sphere is far smaller than the wavelength, and a value for a range is a mean over photon energy.", "r²SCAN puts the filled d bands of Ag too high, so any transitions from them begin too low, in a true metal by some tenths of an eV.", "The lowest plasmon is taken as the first energy at which ε₁ rises through zero with an ε₂ under 2, or under 5 if that zero is sharp. The strongest peak of energy loss can lie far higher. Over 8 eV ε₁ often grazes zero, so the plasmon can be many eV wide, and another zero could have counted. Its energy hasn't been tested against measurement."], "structure": {"cell": {"a": 11.966, "b": 4.724, "c": 9.236, "beta": 106.1}, "sites": [["Ba", "2a", 0, 0, 0], ["Ba", "4i", 0.3254, 0, 0.3469], ["Pt", "4i", 0.3933, 0, 0.7228], ["Ag", "4i", 0.0451, 0, 0.3792], ["Ag", "4i", 0.2769, 0, 0.9384]], "relaxed_in": "r²SCAN", "starting_structure": "a calculated one from the Alexandria database"}, "values": {"unscreened_plasma_energy_of_free_electrons_eV": 3.3, "least_unscreened_plasma_energy_over_polarisations_eV": 2.36, "polarisation_of_plasmon_and_onset": "in the direction in which the crystal conducts best", "lowest_plasmon_eV": 19.58, "interband_onset_eV": null, "reflectance_percent": {"450 nm": 41, "550 nm": 42, "633 nm": 45, "650 nm": 46}, "permittivity_at_633_nm": {"ε1": 0.97, "ε2": 12}, "interband_ε2": {"0.5 eV": 32, "0.75 eV": 12, "1 eV": 12, "1.25 eV": 16, "1.5 eV": 15, "2 eV": 11, "3 eV": 9.0, "5 eV": 3.7}, "colour_CIELAB": {"L*": 71, "a*": 2, "b*": 2, "C*": 2}, "sunlight_absorbed_by_an_opaque_piece_percent": 53, "daylight_through_a_10_nm_film_percent": 39, "width_of_hyperbolic_range_eV": 0.0, "absorption_of_a_small_sphere_in_water_um2_per_um3": {"400 to 700 nm": 20, "700 to 1350 nm": 7.2}, "mean_interband_ε2_from_800_to_2500_nm": 15}, "ground_state": {"method": "r²SCAN", "program": "dft", "energy_above_hull_meV_per_atom": 40, "magnetic_order": "none"}, "notes_on_the_results": {"notes": ["The free electrons' plasma energy is 3.30 eV (4.0 along b, 3.3 at 36° from a and 2.4 at 52° from c). The plasmon is given for light polarised in the direction in which the crystal conducts best. That polarisation's ε₁ first rises through zero at 0.97 eV, but with an ε₂ of 14 that is too damped to count as a plasmon. The lowest zero that is sharp, or has little loss, is the plasmon at 19.58 eV.", "Up to 8 eV, the mean ε₂ of the transitions between bands has a local peak of 17 at 1.4 eV. For light polarised in the direction in which the crystal conducts best, the ε₂ of the transitions between bands is already over 1 at 0.3 eV, the lowest energy that is looked at, so no onset is given. A clear window, in which it stays under 1 just above the plasmon, is looked for only where the plasmon lies under 5 eV.", "At 633 nm, by axis, ε is −2.7 + 12i at 29° from c, −2.3 + 14i along b and 7.9 + 8.5i at 45° from a. Depending on the polarisation, the reflectance runs from 34 to 51%, a contrast of 17 points.", "The absorption of a small sphere of it in water has no strong, clear peak between 0.5 and 5 eV, but rises to 89 μm² per μm³ by 5 eV. The sphere's plasmon needs ε₁ near −3.5 and a small ε₂.", "From 1.37 eV to 4.15 eV, ε₁ is negative for one polarisation and positive for another, and that is the widest of several such stretches. But to count as hyperbolic it has to be larger in size than ε₂ in both, and no such range is 0.05 eV wide. Within that stretch it comes nearest at 3.60 eV, where ε is −2.9 + 7.1i at 27° from c and 3.4 + 8.4i at 43° from a."]}, "run_times": {"this_property": ["r²SCAN single point with independent-particle optics (9 atoms, 240 k-points, 166 bands, k·p interpolation between the k-points): 3.4 min on 4 vCPUs (AMD EPYC)."]}}